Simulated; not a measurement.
{"formula": "K2PbZn2Se4", "space_group": "C2/m", "property": "band gap", "method": {"name": "HSE06, without phonons or spin–orbit coupling, but for the values that name the coupling", "program": "dft", "known_error": "In our tests on 56 compounds of Tl, Pb or Bi, HSE06 without spin–orbit coupling missed the measured gap by 0.5 eV on average, and was usually too wide."}, "notes": ["HSE06's band edges were sought on its k-mesh, at points where the ground state's bands lie at or near their edges, and where its own levels pointed to a narrower gap. So a place that symmetry doesn't fix is usually taken from those bands, and is only rough.", "The change that spin–orbit coupling makes to the gap is from HSE06 made self-consistent with it.", "In our tests on 16 gaps under 4 eV, HSE06 with the coupling was 0.2 eV narrower than measured on average, and it can be 1 eV narrower in an ionic crystal.", "Coordinates of k are in the reciprocal axes of the conventional cell."], "values": {"band_gap_eV": 2.03, "gap_type": "indirect", "valence_top_at": "near k = (0.57, 0.16, −0.54)", "conduction_bottom_at": "zone-boundary point k = (0, 0, 0.5)", "least_direct_gap_eV": 2.17, "least_direct_gap_at": "near k = (0, 0.12, 0.49)", "band_gap_with_spin_orbit_eV": 1.8, "least_direct_gap_with_spin_orbit_eV": 1.96}, "structure": {"cell": {"a": 16.009, "b": 4.138, "c": 7.929, "beta": 111.03}, "sites": [["K", "4i", 0.1251, 0, 0.5381], ["Pb", "2a", 0, 0, 0], ["Zn", "4i", 0.3269, 0, 0.0224], ["Se", "4i", 0.2105, 0, 0.1768], ["Se", "4i", 0.472, 0, 0.2534]], "relaxed_in": "r²SCAN+rVV10", "starting_structure": "a calculated one from the Alexandria database"}, "ground_state": {"method": "r²SCAN+rVV10", "program": "dft", "energy_above_hull_meV_per_atom": 23, "band_gap_eV": 1.67, "band_gap_with_spin_orbit_eV": 1.45, "magnetic_order": "none"}, "run_times": {"this_property": ["HSE06 single point with band energies, 2 runs (9 atoms): 8 s (16 k-points, bands at 3 k-points) and 38 s (48 k-points, bands at 6 k-points) on 16 vCPUs.", "HSE06+SOC single point with band energies (9 atoms, 16 k-points, bands at 3 k-points): 61 s on 16 vCPUs (AMD EPYC).", "Together these used 29 vCPU-minutes."]}}